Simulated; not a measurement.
{"formula": "BaSn2S5", "space_group": "Pccn", "property": "relaxed structure and ground state", "method": {"name": "r²SCAN0", "program": "dft", "in_general": "The crystal is relaxed with density functional theory in a plane-wave PAW code, using r²SCAN0, a hybrid of r²SCAN with a quarter of exact exchange, with spin. DFT starts from a learned potential's guess (PET-MAD or PET-OMat) where that lies near the starting structure, and from the starting structure too where the guess goes far. A few collinear magnetic orders are tried wherever a moment survives, and the relaxation keeps the starting symmetry unless such an order lowers it. All this is at 0 K, for perfectly ordered crystals, without zero-point energy, spin–orbit coupling, a Hubbard U or long-range dispersion forces. Here r²SCAN relaxes each crystal first and searches its magnetic orders. r²SCAN0 then relaxes it again on a coarser k-mesh, and its energy is corrected to the usual mesh by the change that r²SCAN shows between the two. In HSE06, where we tested it, that leaves an error of about 2 meV per atom in an insulator, and up to 20 in a metal. Where both functionals give a crystal no moments and a gap of over 0.15 eV, and r²SCAN shows that the coarser mesh displaces its structure, that is corrected in the same way.", "caveats": ["Here k is in the reciprocal axes of the conventional cell. r²SCAN0 is meant for wide gaps. In our tests, those that it put under 5 eV were 0.8 eV too wide on average."]}, "values": {"volume_Å3_per_atom": 25.79, "density_g_per_cm3": 4.31, "formation_energy_eV_per_atom": -1.052, "band_gap_eV": 3.59, "least_direct_gap_eV": 3.67, "magnetic_order": "none"}, "structure": {"cell": {"a": 6.673, "b": 10.663, "c": 11.597}, "sites": [["Ba", "4c", 0.25, 0.25, 0.1995], ["Sn", "8e", 0.2468, 0.5591, 0.4742], ["S", "4d", 0.25, 0.75, 0.3522], ["S", "8e", 0.0495, 0.5271, 0.646], ["S", "8e", 0.0701, 0.1325, 0.434]], "relaxed_in": "r²SCAN0", "starting_structure": "a measured one from the Crystallography Open Database", "before_relaxation": {"space_group": "Pccn", "cell": {"a": 6.674, "b": 10.607, "c": 11.394}, "sites": [["Ba", "4c", 0.25, 0.25, 0.198], ["Sn", "8e", 0.2465, 0.5596, 0.4728], ["S", "4d", 0.25, 0.75, 0.3455], ["S", "8e", 0.0501, 0.5292, 0.6492], ["S", "8e", 0.0702, 0.1349, 0.4349]]}}, "measured": ["Measured at an unlisted temperature: a = 6.674 Å, b = 10.607 Å and c = 11.394 Å (Luo et al., Inorganic Chemistry, 2012; COD 4331672). The relaxed volume is 2.3% larger. In the measured cell, the relaxed fractional coordinates put every atom within 0.08 Å of its measured place."], "notes_on_the_results": {"notes": ["Relaxed BaSn₂S₅: space group Pccn, 32 atoms in the primitive cell, 25.79 Å³ per atom, 4.31 g/cm³", "Neighbours: Ba has 10 S at 3.23 to 3.58 Å. Sn has 5 S at 2.41 to 2.59 Å [SnS₅ trigonal bipyramid]. S1 has 2 Sn at 2.48 Å (110° apart) and 2 Ba at 3.39 Å. S2 has 2 Sn at 2.41 and 2.59 Å (91° apart) and 2 Ba at 3.30 and 3.58 Å. S3 has 2 Sn at 2.43 and 2.53 Å (95° apart) and 2 Ba at 3.23 and 3.53 Å. The shortest Sn–Sn distance is 3.58 Å.", "Formation energy: −1.052 eV per atom, from bcc Ba (space group Im-3m), grey Sn (space group Fd-3m) and orthorhombic S₈ (space group Fddd).", "Magnetism: no moments.", "r²SCAN had relaxed the crystal to 26.03 Å³ per atom.", "Band gap (r²SCAN0): 3.59 eV, indirect, from a point near k = (0.18, 0.32, 0.35) to Γ. The least direct gap is 3.67 eV, at Γ. On this structure r²SCAN's gap is 2.16 eV, from a point near k = (0, 0, 0.39) to Γ, and its least direct gap is 2.23 eV. Here k is in the reciprocal axes of the conventional cell. r²SCAN0 is meant for wide gaps. In our tests, those that it put under 5 eV were 0.8 eV too wide on average."]}, "run_times": {"this_calculation": ["The learned potential PET-MAD, first guess at the structure, which DFT may not use (32 atoms): 12 s on 4 vCPUs (AMD EPYC).", "r²SCAN single point, 2 runs (32 atoms, 12 k-points): 20 s and 64 s (spin-polarised) on 4 vCPUs.", "r²SCAN single point, 2 runs (32 atoms, 54 k-points): 9 s each on 16 vCPUs (AMD EPYC).", "r²SCAN relaxation (32 atoms, 12 k-points, 5 steps): 10 s on 16 vCPUs (AMD EPYC).", "r²SCAN0 relaxation (32 atoms, 12 k-points, 7 steps): 91 s on 32 vCPUs (AMD EPYC).", "r²SCAN single point with band energies, 3 runs (32 atoms, 12 k-points): from 11 s (bands at 22 k-points) to 19 s (bands at 48 k-points) on 16 vCPUs (AMD EPYC), summing to 45 s.", "r²SCAN0 single point with band energies (32 atoms, 12 k-points, bands at 3 k-points): 59 s on 32 vCPUs (AMD EPYC).", "Together these used 1.8 vCPU-hours."]}}